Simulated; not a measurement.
{"formula": "Pd8Sb2P", "space_group": "C2/m", "property": "plasma frequency and Fermi velocity", "method": {"name": "r²SCAN", "program": "The DFT code and BoltzTraP2 26.3.1", "known_error": "In our tests on 28 metals, its plasma frequencies missed the measured ones by 13% in the median and were mostly too high, most of all in the magnets Fe and FeSn, at 1.7 and 2.6 times the measured."}, "notes": ["BoltzTraP2 interpolated the bands from 947 irreducible k-points. The sums over the Fermi surface are at 300 K, without spin–orbit coupling. The plasma frequency is Drude's, unscreened. All electrons are taken to have one mean free path λ, which isn't calculated. Correlations that make electrons heavier are left out."], "structure": {"cell": {"a": 14.677, "b": 4.411, "c": 5.85, "beta": 110.58}, "sites": [["Pd", "4i", 0.1035, 0, 0.4027], ["Pd", "4i", 0.1462, 0, 0.9278], ["Pd", "4i", 0.3024, 0, 0.7469], ["Pd", "4i", 0.4861, 0, 0.2191], ["Sb", "4i", 0.3226, 0, 0.3146], ["P", "2a", 0, 0, 0]], "relaxed_in": "r²SCAN", "starting_structure": "a calculated one from the Alexandria database"}, "values": {"plasma_frequency_eV": 4.18, "rms_fermi_velocity_1e5_m_per_s": 5.3, "resistivity_times_mean_free_path_1e-16_ohm_m2": 16.0, "lowest_plasma_frequency_eV": 2.81, "highest_plasma_frequency_eV": 5.25, "resistivity_times_mean_free_path_along_best_axis_1e-16_ohm_m2": 11.1, "resistivity_times_mean_free_path_along_worst_axis_1e-16_ohm_m2": 30.0}, "ground_state": {"method": "r²SCAN", "program": "dft", "energy_above_hull_meV_per_atom": 36, "magnetic_order": "none"}, "notes_on_the_results": {"notes": ["The plasma frequency is 5.25 eV along b, 4.11 at 7° from c and 2.81 at 7° from the normal to the bc plane, with a root mean square of 4.18. On their own k-mesh, these sums have 0.38 states per eV and atom at the Fermi level.", "The resistivity times λ is 11.1 × 10⁻¹⁶ Ω m² along b, 15.5 at 5° from c and 30.0 at 5° from the normal to the bc plane, with a harmonic mean of 16.0."]}, "run_times": {"this_property": ["r²SCAN single point with band energies, 5 runs (11 atoms, 243 k-points): from 11 s (bands at 124 k-points) to 28 s (bands at 947 k-points) on 16 vCPUs (AMD EPYC), summing to 1.7 min.", "BoltzTraP2, band interpolation and Boltzmann transport, 3 runs (11 atoms, 6 bands): from 5 s (124 irreducible k-points) to 7 s (947 irreducible k-points) on 4 vCPUs (AMD EPYC), summing to 18 s.", "Together these used 28 vCPU-minutes."]}}